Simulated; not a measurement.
{"subject": "A step of wet etching: the Si–Si bond of Si(SiH₃)(CH₃)(OH)–SiH₃, attacked in water by HF, with 3 further water molecules", "context": "The cluster is a free molecule that stands for one site of silicon with carbon, with no lattice to hold it. The etchant is met in dilute HF. Clusters and etchants are crossed systematically, so this needn't be a workable etch, and one step's rate isn't a film's etch rate.", "cluster_smiles": "C[Si:1](O)([SiH3])[SiH3:2]", "etchant_smiles": "[FH:3]", "numbered_atoms": "1 is the centre, 2 leaves it, and 3 or an atom like it attacks. Protons on N, O, S and halogens are free to move, so the names are of the starting forms.", "total_charge": 0, "method": {"search": "A learned potential (OrbMol-v2), with a correction for the solvent that we fitted to DFT, searched at random for the complexes, intermediates and saddles, with protons passing directly or by way of the other molecules. It kept only paths on which the named etchant breaks the named bond, though a water may bind the centre too, and which leave the cluster's other bonds whole. So an attack by another of the molecules, on another bond or on a capping group may be faster. Most of that search ran on a quicker network that we taught to copy the potential, which then refined the lowest. All structures are closed shells, so no path by way of radicals, or of the solid's own electrons and holes, was searched.", "structures_and_vibrations": "B3LYP-D4 in PySCF, in a C-PCM continuum of water with SMD's radii (but at least 2 Å for metals), then converged the lowest candidates, followed each saddle downhill to both its ends by relaxations in short steps, and gave the vibrations, by differences of its forces. Its basis is def2-SVP on H to F, and def2-TZVP on heavier atoms without the main groups' f functions, with diffuse functions on N, chalcogens and halogens. Every structure, vibration and energy here is from DFT or beyond. ", "energies": "Final energies are single points by PySCF, in the def2-TZVPD basis with density fitting, in SMD's continuum of water at 25 °C, with SMD18's radii for Br and I and at least 2 Å for each metal. Elements past Kr have def2's scalar-relativistic core potentials, and there is no other relativity, no spin–orbit coupling and no counterpoise correction. The second continuum is C-PCM, with 1.2 times the van der Waals radii (1.32 Å for H, and at least 2.4 Å for metals) and no surface tensions. The values in a vacuum are on the same structures. There most ions with two or more negative charges don't bind their last electrons, which only the basis holds in. CCSD(T) is a composite estimate of its basis limit in a vacuum, with ωB97M-V's solvation energy added: Hartree–Fock in quadruple zeta, MP2's correlation extrapolated from triple and quadruple zeta (both by PySCF), and Psi4's DLPNO-CCSD(T) less its local MP2 in triple zeta, with its normal cut-offs, but for a tight one on pairs and looser ones on triples. The bases are jun-cc-pV(n+d)Z for H, B to F and Al to Cl, cc-pwCVnZ for the d block, and aug-cc-pwCVnZ less its highest diffuse shell for the heavier p block, with core potentials from Cu on. The d block's outer cores and the heavier p block's d shells are correlated, and other cores are frozen. On 14 small reactions of ours, the local approximation was 0.014 eV (0.6% of their mean size) from canonical CCSD(T) on average, and at most 0.04 eV (3%), and bound every complex a little too weakly.", "charges_and_bond_orders": "Charges, Wiberg's bond orders (both in intrinsic atomic orbitals) and frontier levels are ωB97M-V's in SMD. Atoms are numbered by their lines in that point's own structure, and angles are in degrees.", "free_energies": "A free energy adds to each method's energy the zero-point and thermal terms of a rigid rotor and harmonic oscillator, with Grimme's free-rotor entropy for soft modes, at 1 mol/L. Each state is the lowest arrangement that was found for it, with no symmetry number or entropy of conformers, so values are for one bond. Changes of conformer and of hydrogen bonds, the moves of protons away from an intermediate's centre or within the reactants' and products' complexes, and a metal's uptake of water are all taken to be fast.", "barriers_and_rates": "The barrier is the largest rise in free energy along the path, from the separate reactants, their complex, or any intermediate that is reached before that rise's top. B3LYP-D4, with estimated thermal terms, judges which minima off the path are so reached. But where such a minimum seemed deep enough to raise the barrier, and its way in lay within about 30 kJ/mol of that top, ωB97M-V at 25 °C settles it for all methods. Every method's barrier is along the path that is lowest by ωB97M-V, which needn't be its own lowest. Rates are Eyring's, with no tunnelling or recrossing. The continuum is that of pure water at 25 °C at every temperature, which is a rough stand-in for a hot or concentrated bath, and its own entropy is counted in the energy. Bringing molecules together costs a gas's entropy here, so a barrier from the separate reactants probably grows too fast with temperature, by roughly 15 kJ/mol in 100 K, and these rates give no reliable activation energy."}, "known_errors": "These calculations missed their check against measurements, in every method. On 31 measured rates of molecules in water, ωB97M-V's barriers are 13 kJ/mol (17%) off on average, which is over a hundredfold in rate. It orders 49 of 53 clearly different pairs of molecules' rates rightly, but its differences are about as far off as the measured ones are large. Against 19 etch rates of Si, Ge and their compounds, each taken as one site's barrier, it's 27 kJ/mol (30%) off, and orders only 16 of 21 clear pairs rightly, so it doesn't predict selectivities. Its 22 activation energies are 30 kJ/mol (51%) too low on average. No molecule tested an oxidation, fluoride's attack on Si, or any bond of Si or Ge but Si–O, and nothing tested HfO₂, ZrO₂, a low-k film or any III–V compound but AlN. For Si–Si and Si–H bonds, ωB97M-V's barriers are 4 kJ/mol (5%) off on average against five etch rates of silicon, in baths with no oxidant. In our own tests, three new searches in place of the one, with an earlier and less thorough way of following them up, moved 102 barriers by 4 kJ/mol (6%) on average, 13 of them by over 10, and by at most 26. Converging and vibrating the structures again in a triple-zeta basis on every atom moved 21 smaller cases' barriers by 1.2 kJ/mol (1.4%) on average, and by at most 4. The forces leave out the grid's response. Adding it, on a finer grid, moved 34 structures' free energies by 0.3 kJ/mol on average (0.4% of a typical barrier), and by at most 3.", "separate_reactants": {"about": "The zero of every level is the cluster alone at 1 mol/L, and the etchant together with its waters at 1 mol/L, each in the continuum.", "cluster": {"centre": "Si2", "centre's_charge": 0.92, "centre's_neighbours": [{"atoms": "Si2–Si5", "group": "SiH₃, which leaves", "length_ang": 2.357, "bond_order": 0.94, "charge": 0.33}, {"atoms": "Si2–C1", "group": "CH₃", "length_ang": 1.865, "bond_order": 0.89, "charge": -0.88, "angle_from_the_leaving_atom": 111}, {"atoms": "Si2–O3", "group": "OH", "length_ang": 1.68, "bond_order": 0.73, "charge": -0.91, "hydrogen_bonds_accepted": 0, "angle_from_the_leaving_atom": 110}, {"atoms": "Si2–Si4", "group": "SiH₃", "length_ang": 2.357, "bond_order": 0.94, "charge": 0.33, "angle_from_the_leaving_atom": 109}], "highest_filled_eV": -9.05, "lowest_empty_eV": 0.894}, "etchant_with_its_waters": {"molecules": "HF + 3 H₂O", "highest_filled_eV": -11.694}}, "mechanism": "associative: the centre takes a new group, and the bond breaks afterwards", "lowest_path_found": [{"point": "the reactants' complex", "molecules": "Si₃CH₁₀O + HF + 3 H₂O", "free_energy_at_25_C_kJ_per_mol": {"ωB97M-V": 20.2, "PBE0-D3(BJ)": 14.8, "r²SCAN-D4": 16.0, "LC-ωPBE-D3(BJ)": 18.5, "CCSD(T)": 22.6, "ωB97M-V in C-PCM": 20.7}, "energy_without_thermal_terms_by_ωB97M-V_kJ_per_mol": -31.0, "centre": "Si2", "centre's_charge": 0.91, "centre's_neighbours": [{"atoms": "Si2–Si5", "group": "SiH₃, which leaves", "length_ang": 2.356, "bond_order": 0.94, "charge": 0.34}, {"atoms": "Si2–C1", "group": "CH₃", "length_ang": 1.865, "bond_order": 0.9, "charge": -0.88, "angle_from_the_leaving_atom": 112}, {"atoms": "Si2–O3", "group": "OH", "length_ang": 1.678, "bond_order": 0.73, "charge": -0.89, "hydrogen_bonds_accepted": 1, "angle_from_the_leaving_atom": 109}, {"atoms": "Si2–Si4", "group": "SiH₃", "length_ang": 2.358, "bond_order": 0.94, "charge": 0.32, "angle_from_the_leaving_atom": 109}]}, {"point": "saddle 1", "what": "Between the two ends of its descents, Si2–F6 forms, H13 moves from F6 to O7 and H21 moves from O7 to O9.", "unstable_mode_per_cm": "96i", "that_mode_mostly_changes": ["Si2–F6"], "free_energy_at_25_C_kJ_per_mol": {"ωB97M-V": 75.2, "PBE0-D3(BJ)": 76.1, "r²SCAN-D4": 69.7, "LC-ωPBE-D3(BJ)": 79.1, "CCSD(T)": 91.3, "ωB97M-V in C-PCM": 86.6}, "energy_without_thermal_terms_by_ωB97M-V_kJ_per_mol": 16.4, "centre": "Si2", "centre's_charge": 1.03, "centre's_neighbours": [{"atoms": "Si2–Si5", "group": "SiH₃, which leaves", "length_ang": 2.356, "bond_order": 0.91, "charge": 0.31}, {"atoms": "Si2–C1", "group": "CH₃", "length_ang": 1.879, "bond_order": 0.85, "charge": -0.88, "angle_from_the_leaving_atom": 117}, {"atoms": "Si2–O3", "group": "OH", "length_ang": 1.713, "bond_order": 0.68, "charge": -0.86, "hydrogen_bonds_accepted": 1, "angle_from_the_leaving_atom": 122}, {"atoms": "Si2–Si4", "group": "SiH₃", "length_ang": 2.418, "bond_order": 0.84, "charge": 0.21, "angle_from_the_leaving_atom": 98}, {"atoms": "Si2–F6", "group": "F", "length_ang": 2.047, "bond_order": 0.24, "charge": -0.67, "hydrogen_bonds_accepted": 1, "angle_from_the_leaving_atom": 80}], "other_changing_bonds": [{"atoms": "F6–H13", "length_ang": 1.539, "bond_order": 0.15}, {"atoms": "O7–H21", "length_ang": 1.398, "bond_order": 0.27}, {"atoms": "O9–H21", "length_ang": 1.079, "bond_order": 0.56}]}, {"point": "intermediate 1", "what": "an adduct", "molecules": "Si₃CH₁₀OF⁻ + H₃O⁺ + 2 H₂O", "free_energy_at_25_C_kJ_per_mol": {"ωB97M-V": 68.1, "PBE0-D3(BJ)": 70.0, "r²SCAN-D4": 65.0, "LC-ωPBE-D3(BJ)": 76.4, "CCSD(T)": 79.1, "ωB97M-V in C-PCM": 78.3}, "energy_without_thermal_terms_by_ωB97M-V_kJ_per_mol": 10.6, "centre": "Si2", "centre's_charge": 1.11, "centre's_neighbours": [{"atoms": "Si2–Si5", "group": "SiH₃, which leaves", "length_ang": 2.496, "bond_order": 0.76, "charge": 0.12}, {"atoms": "Si2–C1", "group": "CH₃", "length_ang": 1.884, "bond_order": 0.84, "charge": -0.89, "angle_from_the_leaving_atom": 94}, {"atoms": "Si2–O3", "group": "OH", "length_ang": 1.741, "bond_order": 0.63, "charge": -0.83, "hydrogen_bonds_accepted": 1, "angle_from_the_leaving_atom": 92}, {"atoms": "Si2–Si4", "group": "SiH₃", "length_ang": 2.36, "bond_order": 0.92, "charge": 0.29, "angle_from_the_leaving_atom": 90}, {"atoms": "Si2–F6", "group": "F", "length_ang": 1.827, "bond_order": 0.36, "charge": -0.65, "hydrogen_bonds_accepted": 1, "angle_from_the_leaving_atom": 173}], "imaginary_modes_counted_as_real_per_cm": ["20i"]}, {"point": "saddle 2", "what": "Between the two ends of its descents, Si2–Si5 breaks, H24 moves from O3 to Si5 and H25 moves from O9 to O3.", "unstable_mode_per_cm": "88i", "that_mode_mostly_changes": ["Si2–Si5", "Si5–H24"], "free_energy_at_25_C_kJ_per_mol": {"ωB97M-V": 83.5, "PBE0-D3(BJ)": 89.5, "r²SCAN-D4": 87.3, "LC-ωPBE-D3(BJ)": 103.1, "CCSD(T)": 96.2, "ωB97M-V in C-PCM": 95.6}, "energy_without_thermal_terms_by_ωB97M-V_kJ_per_mol": 30.2, "centre": "Si2", "centre's_charge": 1.39, "centre's_neighbours": [{"atoms": "Si2–Si5", "group": "SiH₃, which leaves", "length_ang": 3.334, "bond_order": 0.18, "charge": -0.26}, {"atoms": "Si2–C1", "group": "CH₃", "length_ang": 1.854, "bond_order": 0.85, "charge": -0.91, "angle_from_the_leaving_atom": 87}, {"atoms": "Si2–O3", "group": "OH", "length_ang": 1.687, "bond_order": 0.68, "charge": -0.86, "hydrogen_bonds_accepted": 1, "angle_from_the_leaving_atom": 76}, {"atoms": "Si2–Si4", "group": "SiH₃", "length_ang": 2.337, "bond_order": 0.93, "charge": 0.32, "angle_from_the_leaving_atom": 74}, {"atoms": "Si2–F6", "group": "F", "length_ang": 1.671, "bond_order": 0.55, "charge": -0.59, "hydrogen_bonds_accepted": 1, "angle_from_the_leaving_atom": 170}], "other_changing_bonds": [{"atoms": "Si5–H24", "length_ang": 2.566, "bond_order": 0.06}]}, {"point": "the products' complex", "molecules": "Si₂CH₇OF + SiH₄ + 3 H₂O", "free_energy_at_25_C_kJ_per_mol": {"ωB97M-V": -104.5, "PBE0-D3(BJ)": -79.9, "r²SCAN-D4": -93.4, "LC-ωPBE-D3(BJ)": -89.5, "CCSD(T)": -99.1, "ωB97M-V in C-PCM": -104.5}, "energy_without_thermal_terms_by_ωB97M-V_kJ_per_mol": -150.7, "centre": "Si2", "centre's_charge": 1.47, "centre's_neighbours": [{"atoms": "Si2–Si5", "group": "SiH₄, which leaves", "length_ang": 4.345, "bond_order": 0, "charge": 0.56}, {"atoms": "Si2–C1", "group": "CH₃", "length_ang": 1.846, "bond_order": 0.85, "charge": -0.92}, {"atoms": "Si2–O3", "group": "OH", "length_ang": 1.64, "bond_order": 0.79, "charge": -0.9, "hydrogen_bonds_accepted": 1}, {"atoms": "Si2–Si4", "group": "SiH₃", "length_ang": 2.355, "bond_order": 0.92, "charge": 0.3}, {"atoms": "Si2–F6", "group": "F", "length_ang": 1.643, "bond_order": 0.6, "charge": -0.6, "hydrogen_bonds_accepted": 0}]}], "barrier": {"at_25_C_kJ_per_mol": {"ωB97M-V": 83.5, "PBE0-D3(BJ)": 89.5, "r²SCAN-D4": 87.3, "LC-ωPBE-D3(BJ)": 103.1, "CCSD(T)": 96.2, "ωB97M-V in C-PCM": 95.6}, "range_over_the_methods_kJ_per_mol": 19.6, "that_range_as_percent_of_ωB97M-V's_barrier": 23, "by_ωB97M-V_it_runs": "from the separate reactants to saddle 2", "its_parts_by_ωB97M-V_kJ_per_mol": {"energy_in_a_vacuum": 87.5, "the_continuum": -57.3, "zero_point_energy": 4.9, "thermal_enthalpy": 1.0, "minus_T_times_entropy": 47.5}, "the_same_rise_by_the_structures'_B3LYP-D4_kJ_per_mol": 102.0}, "rates": [{"celsius": 25, "barrier_by_ωB97M-V_kJ_per_mol": 83.5, "log10_of_the_rate_per_second_with_1_mol_per_L_of_etchant": {"ωB97M-V": -1.8, "PBE0-D3(BJ)": -2.9, "r²SCAN-D4": -2.5, "LC-ωPBE-D3(BJ)": -5.3, "CCSD(T)": -4.1, "ωB97M-V in C-PCM": -4.0}, "log10_of_the_dilute_rate_constant_from_the_separate_reactants_by_ωB97M-V_L_per_mol_s": -1.8}, {"celsius": 80, "barrier_by_ωB97M-V_kJ_per_mol": 93.0, "log10_of_the_rate_per_second_with_1_mol_per_L_of_etchant": {"ωB97M-V": -0.9, "PBE0-D3(BJ)": -1.8, "r²SCAN-D4": -1.4, "LC-ωPBE-D3(BJ)": -3.8, "CCSD(T)": -2.8, "ωB97M-V in C-PCM": -2.7}}], "another_path": {"mechanism": "direct: no adduct of the new group was found to lie on the path", "points": ["the reactants' complex", {"point": "saddle 3", "what": "Between the two ends of its descents, Si2–F6 forms, Si2–Si5 breaks and H22 moves from F6 to O7.", "unstable_mode_per_cm": "85i", "that_mode_mostly_changes": ["Si2–Si5"], "free_energy_at_25_C_kJ_per_mol": {"ωB97M-V": 89.2, "PBE0-D3(BJ)": 95.4, "r²SCAN-D4": 91.9, "LC-ωPBE-D3(BJ)": 108.9, "CCSD(T)": 103.2, "ωB97M-V in C-PCM": 102.1}, "energy_without_thermal_terms_by_ωB97M-V_kJ_per_mol": 36.5, "centre": "Si2", "centre's_charge": 1.39, "centre's_neighbours": [{"atoms": "Si2–Si5", "group": "SiH₃, which leaves", "length_ang": 3.381, "bond_order": 0.16, "charge": -0.27}, {"atoms": "Si2–C1", "group": "CH₃", "length_ang": 1.853, "bond_order": 0.85, "charge": -0.91, "angle_from_the_leaving_atom": 87}, {"atoms": "Si2–O3", "group": "OH", "length_ang": 1.675, "bond_order": 0.71, "charge": -0.88, "hydrogen_bonds_accepted": 1, "angle_from_the_leaving_atom": 75}, {"atoms": "Si2–Si4", "group": "SiH₃", "length_ang": 2.339, "bond_order": 0.93, "charge": 0.3, "angle_from_the_leaving_atom": 74}, {"atoms": "Si2–F6", "group": "F", "length_ang": 1.677, "bond_order": 0.54, "charge": -0.58, "hydrogen_bonds_accepted": 1, "angle_from_the_leaving_atom": 170}], "other_imaginary_modes_counted_as_real_per_cm": ["19i"]}, {"point": "intermediate 2", "what": "an intermediate with the bond broken and a new group on the centre", "molecules": "Si₂CH₇OF + SiH₃⁻ + H₃O⁺ + 2 H₂O", "free_energy_at_25_C_kJ_per_mol": {"ωB97M-V": 63.2, "PBE0-D3(BJ)": 66.1, "r²SCAN-D4": 59.6, "LC-ωPBE-D3(BJ)": 80.3, "CCSD(T)": 73.2, "ωB97M-V in C-PCM": 73.3}, "energy_without_thermal_terms_by_ωB97M-V_kJ_per_mol": 18.0, "centre": "Si2", "centre's_charge": 1.46, "centre's_neighbours": [{"atoms": "Si2–Si5", "group": "SiH₃, which leaves", "length_ang": 4.201, "bond_order": 0, "charge": -0.18}, {"atoms": "Si2–C1", "group": "CH₃", "length_ang": 1.849, "bond_order": 0.85, "charge": -0.92, "angle_from_the_leaving_atom": 138}, {"atoms": "Si2–O3", "group": "OH", "length_ang": 1.646, "bond_order": 0.78, "charge": -0.89, "hydrogen_bonds_accepted": 1, "angle_from_the_leaving_atom": 41}, {"atoms": "Si2–Si4", "group": "SiH₃", "length_ang": 2.352, "bond_order": 0.93, "charge": 0.3, "angle_from_the_leaving_atom": 71}, {"atoms": "Si2–F6", "group": "F", "length_ang": 1.642, "bond_order": 0.6, "charge": -0.6, "hydrogen_bonds_accepted": 0, "angle_from_the_leaving_atom": 111}]}, {"point": "saddle 4", "what": "Between the two ends of its descents, H24 moves from O3 to Si5 and H25 moves from O9 to O3.", "unstable_mode_per_cm": "397i", "that_mode_mostly_changes": ["Si5–H24", "O3–H24"], "free_energy_at_25_C_kJ_per_mol": {"ωB97M-V": 62.5, "PBE0-D3(BJ)": 64.0, "r²SCAN-D4": 54.2, "LC-ωPBE-D3(BJ)": 79.4, "CCSD(T)": 72.9, "ωB97M-V in C-PCM": 71.3}, "energy_without_thermal_terms_by_ωB97M-V_kJ_per_mol": 21.5, "note": "By ωB97M-V, with the thermal terms, it lies under a neighbouring minimum, and so is no barrier from that side.", "centre": "Si2", "centre's_charge": 1.44, "centre's_neighbours": [{"atoms": "Si2–Si5", "group": "SiH₃, which leaves", "length_ang": 4.13, "bond_order": 0, "charge": -0.11}, {"atoms": "Si2–C1", "group": "CH₃", "length_ang": 1.848, "bond_order": 0.85, "charge": -0.92, "angle_from_the_leaving_atom": 145}, {"atoms": "Si2–O3", "group": "OH", "length_ang": 1.64, "bond_order": 0.81, "charge": -0.9, "hydrogen_bonds_accepted": 1, "angle_from_the_leaving_atom": 42}, {"atoms": "Si2–Si4", "group": "SiH₃", "length_ang": 2.354, "bond_order": 0.93, "charge": 0.31, "angle_from_the_leaving_atom": 72}, {"atoms": "Si2–F6", "group": "F", "length_ang": 1.657, "bond_order": 0.57, "charge": -0.58, "hydrogen_bonds_accepted": 1, "angle_from_the_leaving_atom": 104}], "other_changing_bonds": [{"atoms": "O3–H24", "length_ang": 1.125, "bond_order": 0.51}, {"atoms": "O3–H25", "length_ang": 1.521, "bond_order": 0.19}, {"atoms": "Si5–H24", "length_ang": 1.978, "bond_order": 0.4}, {"atoms": "O9–H25", "length_ang": 1.033, "bond_order": 0.64}]}, "the products' complex"], "barrier_at_25_C_kJ_per_mol": {"ωB97M-V": 89.2, "PBE0-D3(BJ)": 95.4, "r²SCAN-D4": 91.9, "LC-ωPBE-D3(BJ)": 108.9, "CCSD(T)": 103.2, "ωB97M-V in C-PCM": 102.1}}, "net_reaction": {"about": "That bond's reaction with the neutral reagent, between separate molecules in the continuum with no explicit water, each at 1 mol/L but for water, which is pure. Against eight measured equilibria, ωB97M-V's net reactions are 28 kJ/mol (109%) too favourable for the four in which HF replaces a borate's OH, and 6 (47%) off on average for the rest. Against the NBS tables (Wagman et al., J. Phys. Chem. Ref. Data 11, Suppl. 2, 1982), ωB97M-V in SMD hydrates a lone HF 14 kJ/mol (43%) too weakly, and a water 4 kJ/mol (16%) too strongly, which by itself makes the side with HF too high.", "smiles": "C[Si](O)([SiH3])[SiH3] + F >> C[Si](O)(F)[SiH3] + [SiH4]", "free_energy_at_25_C_kJ_per_mol": {"ωB97M-V": -154.8, "PBE0-D3(BJ)": -130.3, "r²SCAN-D4": -148.6, "LC-ωPBE-D3(BJ)": -139.0, "CCSD(T)": -148.1, "ωB97M-V in C-PCM": -156.3}, "energy_without_thermal_terms_by_ωB97M-V_kJ_per_mol": -148.1}, "other_saddles_or_held_points": {"about": "These are the structures' own B3LYP-D4 energies, with no thermal terms, above the reactants' complex. None is on the paths above.", "list": [{"between": ["intermediate 2", "intermediate 1"], "is_a_saddle": true, "energy_kJ_per_mol": 89.7, "changing_bonds_ang": ["Si–Si 3.34"]}]}, "starts_in_the_search": 8741, "series": ["Si(SiH₃)(OH)R–SiH₃, in which what changes is the group R on the centre", "Si(SiH₃)(CH₃)(OH)–SiH₃ with each etchant"], "structures_ang": {"the separate cluster": ["C -0.356 -0.721 1.821", "Si 0.372 -0.160 0.198", "O 2.010 -0.525 0.285", "Si 0.073 2.158 -0.106", "Si -0.616 -1.307 -1.609", "H -0.205 -1.803 1.962", "H -1.439 -0.517 1.843", "H 0.114 -0.187 2.663", "H 2.569 -0.293 -0.472", "H -1.375 2.488 -0.214", "H 0.743 2.626 -1.351", "H 0.638 2.932 1.035", "H -0.496 -2.783 -1.445", "H 0.031 -0.937 -2.898", "H -2.063 -0.971 -1.712"], "the reactants' complex": ["C -2.549 -1.313 -0.448", "Si -1.399 0.120 -0.127", "O -0.192 0.041 -1.290", "Si -0.430 -0.039 2.017", "Si -2.513 2.188 -0.310", "F 3.502 0.731 0.550", "O 1.303 -2.240 -1.245", "O 1.673 1.949 -1.069", "O 3.026 -1.618 0.676", "H -3.366 -1.320 0.291", "H -2.007 -2.270 -0.373", "H -2.992 -1.239 -1.455", "H 0.501 0.759 -1.247", "H 0.535 1.070 2.250", "H 0.304 -1.324 2.191", "H -1.476 0.037 3.076", "H -1.553 3.316 -0.156", "H -3.179 2.333 -1.634", "H -3.553 2.326 0.747", "H 0.749 -1.427 -1.352", "H 1.726 -2.380 -2.106", "H 2.383 -1.873 -0.053", "H 1.301 2.712 -0.600", "H 2.344 1.574 -0.457", "H 2.576 -1.833 1.509", "H 3.286 -0.279 0.616"], "saddle 1": ["C -0.680 2.991 -0.161", "Si -0.120 1.201 -0.265", "O -1.137 0.097 -1.092", "Si 1.361 1.366 -2.169", "Si 1.479 0.486 1.310", "F -1.362 0.737 1.296", "O -1.862 -1.666 1.973", "O -0.155 -2.360 -1.551", "O -0.321 -3.215 0.811", "H 0.202 3.654 -0.186", "H -1.299 3.240 -1.040", "H -1.258 3.210 0.749", "H -1.656 -0.706 1.741", "H 0.730 1.815 -3.454", "H 2.485 2.330 -1.937", "H 2.042 0.075 -2.517", "H 1.352 1.164 2.633", "H 1.363 -0.979 1.566", "H 2.885 0.713 0.855", "H 0.764 -2.281 -1.854", "H -0.973 -2.533 1.333", "H -1.776 -1.738 2.937", "H -0.491 -1.425 -1.470", "H -1.915 -0.143 -0.563", "H -0.213 -2.877 -0.178", "H 0.556 -3.155 1.231"], "intermediate 1": ["C 1.166 -2.711 0.991", "Si 0.348 -1.109 0.431", "O 0.538 0.309 1.424", "Si -0.718 -0.965 -1.670", "Si -1.845 -1.654 1.490", "F 1.875 -0.510 -0.374", "O 2.234 1.797 -1.596", "O -1.623 3.091 -0.564", "O 0.756 2.600 0.330", "H 1.286 -2.703 2.088", "H 0.521 -3.570 0.743", "H 2.155 -2.872 0.534", "H -1.903 2.330 -1.100", "H 0.142 -1.070 -2.887", "H -1.424 0.349 -1.776", "H -1.784 -2.003 -1.808", "H -3.001 -0.782 1.082", "H -1.893 -1.599 2.995", "H -2.317 -3.041 1.167", "H -1.669 3.852 -1.165", "H 1.370 2.409 -0.473", "H 2.216 0.876 -1.233", "H -0.169 2.823 -0.038", "H -0.096 0.379 2.152", "H 0.673 1.691 0.815", "H 3.161 2.079 -1.558"], "saddle 2": ["C 1.266 -2.686 0.916", "Si 0.734 -1.067 0.186", "O 0.571 0.204 1.282", "Si -0.826 -1.051 -1.555", "Si -2.228 -1.616 1.615", "F 2.140 -0.515 -0.529", "O 2.476 2.102 -1.487", "O -1.493 3.175 -0.648", "O 0.801 2.630 0.381", "H 1.968 -2.505 1.746", "H 0.418 -3.273 1.293", "H 1.788 -3.276 0.144", "H -1.853 2.369 -1.057", "H -0.158 -1.042 -2.893", "H -1.663 0.176 -1.479", "H -1.706 -2.246 -1.512", "H -3.602 -1.209 1.097", "H -2.571 -1.649 3.102", "H -2.333 -3.111 1.348", "H -1.443 3.821 -1.371", "H 1.488 2.515 -0.374", "H 2.560 1.144 -1.314", "H -0.101 2.865 -0.046", "H -0.301 0.075 1.722", "H 0.700 1.703 0.792", "H 3.367 2.466 -1.361"], "the products' complex": ["C -1.762 2.360 0.786", "Si -1.803 0.519 0.907", "O -1.234 -0.116 -0.494", "Si -0.751 -0.428 2.789", "Si 2.518 0.452 0.460", "F -3.380 0.075 1.030", "O 1.443 -1.732 -2.672", "O -0.336 -2.579 -0.779", "O 0.417 0.821 -2.484", "H -2.304 2.697 -0.113", "H -2.228 2.821 1.671", "H -0.720 2.711 0.719", "H -0.939 -1.075 -0.545", "H -1.557 -0.176 4.014", "H 0.597 0.167 2.988", "H -0.597 -1.897 2.614", "H 3.339 0.563 -0.771", "H 1.545 1.568 0.514", "H 3.407 0.521 1.647", "H -0.113 1.092 -3.249", "H 0.158 -2.852 0.009", "H 1.275 -2.096 -3.554", "H 0.354 -2.378 -1.462", "H 1.797 -0.841 0.464", "H -0.238 0.604 -1.781", "H 1.113 -0.800 -2.708"], "saddle 3": ["C 2.110 -0.843 1.972", "Si 0.874 -0.421 0.658", "O -0.092 -1.687 0.137", "Si -0.212 1.648 0.744", "Si -1.514 -0.712 3.033", "F 1.834 -0.313 -0.713", "O 0.653 0.058 -3.123", "O -1.097 -1.580 -2.396", "O -0.327 2.419 -3.141", "H 2.933 -0.110 1.951", "H 2.531 -1.843 1.777", "H 1.662 -0.839 2.975", "H -0.807 -1.778 0.809", "H -0.293 2.170 2.132", "H -1.580 1.533 0.177", "H 0.512 2.674 -0.071", "H -2.041 -1.954 3.749", "H -0.721 -0.133 4.198", "H -2.764 0.149 3.186", "H -1.028 -2.443 -2.834", "H -0.111 -0.636 -2.900", "H 1.264 0.007 -2.351", "H -0.793 -1.722 -1.462", "H 0.247 1.006 -3.122", "H -1.285 2.408 -2.976", "H 0.044 2.941 -2.410"], "intermediate 2": ["C -1.544 -2.256 0.068", "Si -1.526 -0.749 -1.003", "O 0.009 -0.166 -1.121", "Si -3.034 0.950 -0.392", "Si 0.439 2.962 -1.095", "F -1.971 -1.230 -2.509", "O 2.921 1.313 1.106", "O 1.614 -2.687 1.851", "O 2.151 -0.908 0.054", "H -0.797 -2.989 -0.281", "H -2.537 -2.733 0.060", "H -1.303 -1.978 1.108", "H 0.134 0.892 -1.184", "H -3.159 1.977 -1.457", "H -4.379 0.353 -0.161", "H -2.595 1.606 0.867", "H 0.863 3.800 -2.291", "H -0.614 3.895 -0.523", "H 1.584 3.367 -0.161", "H 2.413 2.024 0.662", "H 2.465 -0.048 0.516", "H 2.695 1.396 2.047", "H 0.732 -3.060 1.687", "H 2.218 -3.446 1.816", "H 1.275 -0.672 -0.429", "H 1.945 -1.611 0.765"], "saddle 4": ["C 2.591 2.070 0.040", "Si 1.172 1.119 -0.666", "O 0.120 0.666 0.508", "Si 0.046 2.144 -2.461", "Si -2.844 0.229 -0.296", "F 1.825 -0.273 -1.284", "O -1.873 -2.475 2.059", "O 2.045 -2.627 0.345", "O 0.465 -1.391 1.975", "H 3.067 1.503 0.857", "H 3.347 2.276 -0.734", "H 2.237 3.032 0.444", "H 2.066 -1.972 -0.378", "H -0.744 1.154 -3.237", "H -0.869 3.203 -1.960", "H 1.033 2.776 -3.379", "H -3.213 -0.188 -1.705", "H -3.512 -0.920 0.457", "H -3.900 1.291 -0.059", "H 1.066 -1.970 1.385", "H -2.265 -2.479 2.947", "H -2.468 -1.913 1.522", "H 1.680 -3.434 -0.052", "H -0.955 0.538 0.203", "H 0.337 -0.520 1.436", "H -0.455 -1.837 2.032"]}, "run_times": ["search by a learned potential (OrbMol-v2) plus a model of solvation (26 atoms): 673 s on 32 vCPUs (AMD EPYC).", "convergence of saddles, with the descents to their ends, by B3LYP-D4 in C-PCM water, in PySCF, 6 runs (26 atoms): 440 to 1,086 s each on 8 vCPUs (AMD EPYC, Intel Xeon).", "relaxation of the lowest candidates by B3LYP-D4 in C-PCM water, in PySCF, 6 runs (26 atoms): 78 to 511 s each on 8 vCPUs (AMD EPYC, Intel Xeon).", "vibrations by B3LYP-D4 in C-PCM water, in PySCF, 9 runs (15 to 26 atoms): 103 to 747 s each on 16 vCPUs (AMD EPYC).", "def2-TZVPD single points in PySCF, in four functionals in SMD water, and in ωB97M-V also in C-PCM and a vacuum, 15 runs (2 to 26 atoms): 11 to 964 s each on 4 vCPUs (AMD EPYC).", "search by a learned potential (OrbMol-v2) plus a model of solvation, 3 runs (11 to 15 atoms): 21 to 238 s each on 16 vCPUs (AMD EPYC).", "relaxation of the lowest candidates by B3LYP-D4 in C-PCM water, in PySCF, 5 runs (2 to 15 atoms): 12 to 203 s each on 4 vCPUs (AMD EPYC).", "vibrations by B3LYP-D4 in C-PCM water, in PySCF, 4 runs (2 to 12 atoms): 7 to 194 s each on 4 vCPUs (AMD EPYC).", "search by a learned potential (OrbMol-v2) plus a model of solvation, 2 runs (2 to 5 atoms): 11 to 16 s each on 4 vCPUs (AMD EPYC)."]}